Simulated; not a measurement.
{"formula": "TeSe2", "space_group": "R-3m", "property": "refractive index and optical absorption", "method": {"name": "r²SCAN with spin–orbit coupling, by independent particles, with the shift that would give HSE06's gap without the coupling, and without excitons, local fields or phonons", "program": "dft"}, "notes": ["Optical spectrum by independent particles, in the DFT code with r²SCAN and spin–orbit coupling, on the structure that r²SCAN+rVV10 relaxed, without excitons, local fields or phonons. Each transition is smeared by 0.1 eV, which limits how well an onset is placed.", "The remaining notes are on the crystal's structure and ground state.", "The ground state's two gaps alone don't show whether spin–orbit coupling has inverted the bands.", "With spin–orbit coupling a gap in r²SCAN+rVV10 is usually too narrow, unless the bands are inverted, so it needn't be nearer the real one than the gap without."], "caution": "Some of these results are doubtful; see the notes after them.", "values": {"refractive_index_at_589_nm": null, "onset_of_direct_absorption_at_1_per_μm_eV": null}, "structure": {"cell": {"a": 3.937, "c": 18.793}, "sites": [["Te", "3a", 0, 0, 0], ["Se", "6c", 0, 0, 0.2448]], "relaxed_in": "r²SCAN+rVV10", "starting_structure": "a calculated one from the Alexandria database"}, "ground_state": {"method": "r²SCAN+rVV10", "program": "dft", "energy_above_hull_meV_per_atom": 18, "magnetic_order": "none"}, "notes_on_the_results": {"notes": ["Since the unshifted direct gap with the coupling is so narrow, none of the figures in these notes is given as a value.", "Every transition is moved up by 0.18 eV, which without the coupling would make the least direct gap 0.43 eV, as in HSE06. The coupling narrows r²SCAN's least direct gap by 0.13 eV, to 0.12 eV, which the shift makes 0.29 eV. It narrows r²SCAN's band gap by 0.12 eV, and the same change turns the 0.41 eV in HSE06 into 0.29 eV.", "Averaged over polarisations, absorption reaches 1 per μm (10⁴ cm⁻¹) at 0.54 eV, which is 0.25 eV above the band gap of 0.29 eV, and 10 per μm at 1.14 eV. At 589 nm (2.10 eV) it is 46 per μm.", "Some polarisation reaches 1 per μm at 0.29 eV, and at 0.69 eV all of them do, a spread of 0.40 eV. By axis, it is first reached at 0.69 eV across c and 0.29 eV along c.", "Up to 7 eV, the mean ε₂ has peaks of 33 at 2.6 eV, 32 at 3.2 eV and 3.6 at 6.4 eV.", "With the ions held, the mean permittivity is 23.49 in the static limit, for a long-wave index of 4.85 and a birefringence of 0.426. At 589 nm the mean refractive index is 5.54 (5.64 across c and 5.53 along c), with a birefringence of 0.116. That photon's energy lies above the direct gap, so the index there is the real part of a complex one, and can change fast with the wavelength. The mean index doesn't rise from 656 nm to 486, where it is 5.87 and 5.09, so it has no Abbe number.", "Sunlight (AM1.5G) offers 69.0 mA/cm² above the band gap of 0.29 eV, of which a film 500 nm thick on a mirror, with no reflection at its front, absorbs 63.7. With only the radiative loss of a perfect absorber with that gap, the film's efficiency would be 4.2%.", "Without the coupling, by the same functional and shift, absorption would reach 1 per μm at 0.84 eV, which is 0.43 eV above its band gap of 0.41 eV; the spread between polarisations would be 0.37 eV; at 589 nm the absorption would be 45 per μm and the index 5.47; the film's efficiency would be 8.5%.", "Local fields would lower the index and the absorption most for light polarised perpendicular to its layers. The shift exceeds the unshifted direct gap with the coupling, so the strength of the absorption near the edge is uncertain. With the coupling the unshifted direct gap is under 0.15 eV. In this sum one k-point at so narrow a gap stands for its whole cell of the mesh, or is missed, so the absorption near the edge and the permittivity can be out several times over.", "The remaining notes are on the crystal's structure and ground state.", "The crystal lies 18 meV per atom above another structure of this formula, one from the Materials Project in space group C2, whose strongest bonds, judged by their lengths, form chains.", "In r²SCAN+rVV10, a gap as narrow as this crystal's is often half the real one, or less."], "on_the_method": {"known_error": "Our tests don't cover a spectrum that fails its checks."}}, "run_times": {"this_property": ["r²SCAN single point, 2 runs (3 atoms): 2 s (108 k-points) and 3 s (500 k-points) on 4 vCPUs (AMD EPYC).", "r²SCAN single point with band energies, 4 runs (3 atoms, 256 k-points): from 2 s to 6 s (both of those: bands at 15 k-points) on 4 vCPUs, summing to 16 s.", "HSE06 single point with band energies, 2 runs (3 atoms, 196 k-points, bands at 3 k-points): 23 to 27 s each on 16 vCPUs (AMD EPYC).", "r²SCAN+SOC single point with band energies (3 atoms, 196 k-points, with a search for the band edges): 44 s on 4 vCPUs (AMD EPYC).", "r²SCAN+SOC ground state and band symmetries (3 atoms, 8×8×8 k-mesh): 9 s on 16 vCPUs (AMD EPYC).", "r²SCAN+SOC single point with independent-particle optics (3 atoms, 392 k-points, 10,584-point k-mesh for the optics, 32 empty bands): 3.5 min on 16 vCPUs (AMD EPYC).", "r²SCAN single point with independent-particle optics (3 atoms, 392 k-points, 10,584-point k-mesh for the optics, 16 empty bands): 19 s on 16 vCPUs (AMD EPYC).", "r²SCAN single point with independent-particle optics (3 atoms, 392 k-points, 16 empty bands): 56 s on 4 vCPUs (AMD EPYC).", "Together these used 84 vCPU-minutes."]}}